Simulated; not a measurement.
{"formula": "Ti2Pt2InBi", "space_group": "I-42d", "property": "Seebeck coefficient against doping and temperature", "of": {"carriers": "holes"}, "method": {"name": "Boltzmann equation at a constant relaxation time, on HSE06's bands with spin–orbit coupling, as our own script fitted them to its levels and r²SCAN's", "program": "The DFT code and BoltzTraP2 26.3.1", "known_error": "In our tests on 16 doped crystals with gaps under 1 eV in r²SCAN, it missed 66 measured coefficients by 20 μV/K in the median, and nine in ten by under 70."}, "notes": ["BoltzTraP2 interpolated the bands from 142 k-points that symmetry leaves distinct, and misses further points near the edges by about 5 meV.", "In an intermetallic compound of a transition metal, HSE06 can make the gap far too wide.", "Each mass is that of one parabolic band with as many holes and the same conductivity or Seebeck coefficient. Those are of the holes alone, and count the undoped crystal's own among them.", "The values without an axis are for grains of all orientations side by side.", "While one sign of carrier conducts, the coefficient depends on how the relaxation time changes with energy, and not on its length. The second set of values has scattering in proportion to the density of states, which in doped crystals missed measurements by more, nearly always falling short, and sometimes had the wrong sign.", "The highest power factor is sought among the dopings of 10¹⁷ to 10²¹ per cm³ that give the coefficient the carriers' own sign, and leave the Fermi level within 0.5 eV of the gap.", "Doping only moves the Fermi level in the static crystal's bands, which is crude at 10²¹ per cm³. Phonon drag and polarons are left out, and whether the crystal can be so doped or so heated isn't calculated.", "The remaining notes are on the crystal's structure and ground state.", "In an intermetallic compound, boride, carbide or silicide of a transition metal, the gap in r²SCAN can be too wide as well as too narrow."], "caution": "Some of these results are doubtful; see the notes after them.", "structure": {"cell": {"a": 6.258, "c": 12.563}, "sites": [["Ti", "8c", 0, 0, 0.2436], ["Pt", "8d", 0.2442, 0.25, 0.125], ["In", "4a", 0, 0, 0], ["Bi", "4b", 0, 0, 0.5]], "relaxed_in": "r²SCAN", "starting_structure": "a calculated one from the Open Quantum Materials Database"}, "values": {"seebeck_coefficient_microvolt_per_K": null}, "ground_state": {"method": "r²SCAN", "program": "dft", "energy_above_hull_meV_per_atom": 0, "magnetic_order": "none"}, "notes_on_the_results": {"notes": ["The fit to HSE06's levels misses by more than our check allows. So the figures are only a guide, and aren't counted as this crystal's values.", "The bands are r²SCAN's, corrected by a fit to HSE06's own levels at 59 k-points. Near the edges the fit misses a point that is left out of it by about 40 meV, on average.", "The bands have a gap of 1.09 eV, against a gap of 0.78 eV in r²SCAN with spin–orbit coupling.", "Within 0.3 eV of their top, the valence bands have maxima at Γ (one valley, shared by 2 bands) and at the zone-boundary point k = (0.5, 0.5, 0) (2 valleys, in one spin–orbit branch, 0.29 eV lower). Here k is in the reciprocal axes of the conventional cell. Near the conduction band's bottom the fit misses one of HSE06's own levels by 105 meV. Valleys with a barrier of under 15 meV between them count as one. Where the coupling parts the spins, a valley that is named for a point may lie beside it.", "The undoped crystal's own electrons and holes change the coefficient by 10 μV/K or more up to 10¹⁸ per cm³ at 900 K, and the second set's often at heavier doping and lower temperature too. Those values hang on the gap, and on giving electrons and holes the same relaxation time.", "The undoped values hang on the gap, and the coefficient above all on the assumption that electrons and holes have the same relaxation time. At 600 K they hold only for a perfect crystal, since a real one's defects can outnumber so few carriers. At 600 K the coefficient can be tens of μV/K off, since the sums count no state over 18 kT from the Fermi level. At 300 K the gap is too wide for the sums to give them."]}, "run_times": {"this_property": ["r²SCAN+SOC single point with band energies, 8 runs (12 atoms, 75 k-points): from 14 s (bands at 5 k-points) to 63 s (bands at 42 k-points) on 16 vCPUs, summing to 4.3 min.", "Gaussian-process model of a hybrid's correction to the bands, 5 runs: 1 to 3 s each on 4 vCPUs (AMD EPYC), summing to 11 s.", "HSE06+SOC single point with band energies, 5 runs (12 atoms, 16 k-points, light settings): from 2.2 min (bands at 12 k-points) to 7.2 min (bands at 9 k-points) on 16 vCPUs, summing to 23 min.", "BoltzTraP2, band interpolation and Boltzmann transport (12 atoms, 36 bands, 142 irreducible k-points): 15 s on 4 vCPUs (AMD EPYC).", "BoltzTraP2, band interpolation and search for valleys (12 atoms, 36 bands, 142 irreducible k-points): 11 s on 4 vCPUs (AMD EPYC).", "Together these used 7.4 vCPU-hours."]}}